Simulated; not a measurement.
{"formula": "Mn2Pd5Si", "space_group": "Pbam", "property": "Bader charges", "method": {"name": "r²SCAN, with Bader's analysis of the density", "program": "our DFT code", "known_error": "In our tests on over 100 crystals, our DFT code's and VASP's mean charges of an element differed by 0.01 e in the median, and by about 0.3 e at most, in perchlorates, where our DFT code's match a calculation with all the electrons."}, "notes": ["Sites are numbered by element in the order of the structure's list, and are given only where an element's atoms differ by 0.05 e or more.", "A Bader charge is not an oxidation state: in a salt it's usually smaller, and in an alloy it also counts how the atoms share the space.", "Our own script averages the atoms' charges, and gives any maximum of the density on a bond between two like atoms of a non-metal or metalloid to those atoms.", "Electrons between the atoms, as in an electride, count as an atom's unless the density has a maximum there.", "The remaining notes are on the crystal's structure and ground state.", "r²SCAN can give a metal moments that are too large, or that the real one lacks, and can choose the wrong order."], "structure": {"cell": {"a": 5.402, "b": 10.522, "c": 4.079}, "sites": [["Mn", "4g", 0.1691, 0.142, 0], ["Pd", "2b", 0, 0, 0.5], ["Pd", "4g", 0.1783, 0.3982, 0], ["Pd", "4h", 0.0757, 0.7338, 0.5], ["Si", "2d", 0, 0.5, 0.5]], "relaxed_in": "r²SCAN", "starting_structure": "a calculated one from the Alexandria database"}, "values": {"mean_charges_e": {"Mn": 0.95, "Pd": -0.51, "Si": 0.66}, "charges_of_unlike_sites_e": {"Pd1": -0.48, "Pd2": -0.56, "Pd3": -0.48}, "mean_basin_volumes_Å3": {"Mn": 10.6, "Pd": 16.6, "Si": 11.6}}, "ground_state": {"method": "r²SCAN", "program": "our DFT code", "energy_above_hull_meV_per_atom": 12, "magnetic_order": "antiferromagnetic"}, "run_times": {"this_property": ["Our DFT code, r²SCAN single point with Bader charges (16 atoms, 378 k-points, spin-polarised): 1.8 min on 16 vCPUs (AMD EPYC)."]}}